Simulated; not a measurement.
{"series": "Hf on Sr's site in different crystals", "what_changes": "the host, in order of its band gap", "about": "These values are gathered from the members' own records, and the series may have further members that aren't given here. A pair of members is compared in the methods that have both. The methods disagree on it if two put it in opposite orders, each by more than any stated margin, and it's otherwise too close to tell if one is within that margin. Signs are counted likewise. A percentage is null where the mean size is within the margin. Agreement between methods doesn't show that they're right.", "quantities": [{"quantity": "the donor level, at which it stops being positive, in eV below the conduction-band bottom", "methods_and_checks": ["Each member is one guest atom in a supercell at one k-point, corrected for the cell's size, and usually by a larger cell in r²SCAN, which in narrow gaps has four. With VASP its structures were searched for in PBEsol and relaxed in r²SCAN, with rVV10 where that is named. The hybrids HSE06 and DD-RSH-CAM, in our DFT code, start mainly from those and from each other's, and r²SCAN's levels are set against HSE06's band edges, so the three aren't independent. Spin–orbit coupling is left out. Where an element has several sites, members may be on different ones. A value that isn't settled is left out, and the members' own records have further doubts. On 104 measured levels r²SCAN was 14% of the gap off on average, which passed our mark. It missed on 3d metals on a site and in Ge. On 105 measured levels HSE06 was 13% of the gap off on average, which passed our mark. It missed on 3d metals on a site, on interstitials and in Ge. On 98 measured levels DD-RSH-CAM was 16% of the gap off on average, which passed our mark. It missed on 3d metals on a site, on interstitials, in Ge, on single acceptors, on interstitial hydrogen and on 3d metals. The tests of the method as it's run here weren't blind: the calculation, and our rules for which values count, were refined after results on those cases had been seen, though nothing was fitted to them. In earlier blind tests against measurement, all three passed our mark on hydrogen and missed it on single donors, and r²SCAN passed it on 3d metals and missed it on single acceptors. A level in the gap is never negative, so the tally of signs says nothing here."], "members": [{"member": "SrTiO3 (Pm-3m)", "note": "A hydrogen-like model gives it in r²SCAN and HSE06. It isn't settled in DD-RSH-CAM. The host is probably unstable at 0 K.", "r²SCAN": 0.0, "HSE06": 0.0}, {"member": "SrBi2Ta2O9 (Cmc2_1)", "note": "A hydrogen-like model gives it in each method.", "r²SCAN": 0.0, "HSE06": 0.0, "DD-RSH-CAM": 0.0}], "agreement": {"margin": 0.05, "all methods": {"on_each_member's_sign": {"agree": 0, "disagree": 0, "too_close_to_tell": 2}, "on_each_pair's_order": {"agree": 0, "disagree": 0, "too_close_to_tell": 1}}, "HSE06 against r²SCAN": {"on_each_member's_sign": {"agree": 0, "disagree": 0, "too_close_to_tell": 2}, "on_each_pair's_order": {"agree": 0, "disagree": 0, "too_close_to_tell": 1}, "mean_difference": 0.0, "mean_absolute_difference_as_percent_of_the_mean_size": null, "mean_absolute_difference_in_changes_between_members_as_percent_of_their_mean_size": null}}}, {"quantity": "formation energy from the elements at 0 K, with the Fermi level in mid-gap, in eV", "methods_and_checks": ["The guest comes from its element at 0 K, and any atom that it replaces returns to its own, so no compound limits their chemical potentials. The Fermi level is in the middle of HSE06's gap, and each method has its own lowest charge there. The elements have r²SCAN's structures and magnetic orders in each method, but for weak moments and moves worth under 0.05 eV, and any change that r²SCAN found in a larger supercell is added in each. Unless it's noted otherwise, the r²SCAN and rev-vdW-DF2 values are VASP's, shifted by our DFT code's difference from it on single points in r²SCAN. The HSE06 value comes from the same code and supercells as its levels, with no dispersion forces. The rev-vdW-DF2 value comes from single points in VASP on r²SCAN's structures and spins, at each charge within 0.5 eV of the lowest in r²SCAN. HSE06's and rev-vdW-DF2's formation energies haven't been checked against measurements."], "members": [{"member": "SrTiO3 (Pm-3m)", "note": "HSE06's value rests on elemental Hf, and a hybrid is poorly suited to a metal with partly filled d bands. The host is probably unstable at 0 K.", "r²SCAN": -1.66, "HSE06": -1.97, "rev-vdW-DF2": -1.34}, {"member": "SrBi2Ta2O9 (Cmc2_1)", "note": "HSE06's value rests on elemental Hf, and a hybrid is poorly suited to a metal with partly filled d bands.", "r²SCAN": -1.72, "HSE06": -1.82, "rev-vdW-DF2": -1.53}], "agreement": {"margin": 0.1, "all methods": {"on_each_member's_sign": {"agree": 2, "disagree": 0}, "on_each_pair's_order": {"agree": 0, "disagree": 1}}, "HSE06 against r²SCAN": {"on_each_member's_sign": {"agree": 2, "disagree": 0}, "on_each_pair's_order": {"agree": 0, "disagree": 0, "too_close_to_tell": 1}, "mean_difference": -0.205, "mean_absolute_difference_as_percent_of_the_mean_size": 12.1, "mean_absolute_difference_in_changes_between_members_as_percent_of_their_mean_size": null}, "rev-vdW-DF2 against r²SCAN": {"on_each_member's_sign": {"agree": 2, "disagree": 0}, "on_each_pair's_order": {"agree": 0, "disagree": 0, "too_close_to_tell": 1}, "mean_difference": 0.255, "mean_absolute_difference_as_percent_of_the_mean_size": 15.1, "mean_absolute_difference_in_changes_between_members_as_percent_of_their_mean_size": null}}}]}